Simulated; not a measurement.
{"formula": "NiF2", "space_group": "Pbcn", "property": "altermagnetism and spin splitting", "method": {"name": "r²SCAN+U (U = 2.4 eV on Ni)", "program": "dft", "known_error": "Its classing of a given order agreed with a second analysis for all 137 antiferromagnets in our tests, and r²SCAN overstated the largest splitting by 40% in the one metal that we set against photoemission (Yang et al., arXiv:2405.12575)."}, "notes": ["The remaining notes are on the crystal's structure and ground state.", "In our tests on five chlorides and bromides, the gap in r²SCAN with a U was up to 1.5 eV too narrow. We have tested no fluoride, whose gap may be several eV too narrow.", "r²SCAN+U can choose the wrong magnetic order, or give one to a crystal that really has none."], "caution": "The crystal's structure or ground state is in some doubt; see the notes after the results.", "values": {"is_altermagnet": true, "largest_spin_moment_within_a_sphere_μB": 1.75, "wave_type": "d", "mean_splitting_in_the_top_1_eV_of_filled_states_eV": 0.036, "mean_splitting_in_the_bottom_1_eV_of_empty_states_eV": 0.031, "largest_splitting_in_those_filled_states_eV": 0.282, "is_clearly_below_other_sorts_of_order": true, "best_other_order_less_best_altermagnet_meV_per_magnetic_atom": 4.3}, "measured": ["Measured on NiF2 (rutile, P42/mnm): ordered moment 2 μB (for Ni).", "Measured on NiF2 (tetragonal, P42/mnm): ordered moment 2 μB (for Ni, 23 K).", "Measured on NiF2 (rutile with small orthorhombic distortion below TN, P42/mnm): ordered moment 1.96 μB (single crystal, for Ni, 10 K, high-energy nonresonant magnetic x-ray diffraction)."], "structure": {"cell": {"a": 4.548, "b": 5.638, "c": 5.122}, "sites": [["Ni", "4c", 0, 0.1458, 0.25], ["F", "8d", 0.2354, 0.1165, 0.5816]], "relaxed_in": "r²SCAN+U (U = 2.4 eV on Ni)", "starting_structure": "a calculated one from the Alexandria database"}, "ground_state": {"method": "r²SCAN+U", "program": "dft", "energy_above_hull_meV_per_atom": 10, "magnetic_order": "antiferromagnetic"}, "notes_on_the_results": {"notes": ["In the calculated order, spins are parallel out to 3.04 Å, and opposed in all of the Ni–Ni pairs at 3.62 Å and in none at 4.55 Å. The real crystal's pattern can be another.", "It is an altermagnet, of d-wave type. No translation or inversion takes one spin's atoms to the other's, but a twofold screw rotation does. So the two spins' bands are split, with a sign that changes across two surfaces through Γ. Of the orders that were searched, the best that isn't an altermagnet lies 4.4 meV per Ni higher. That compares the best order of each sort on the structure and k-points of the search's rougher runs, and so leaves out what each gains by relaxing. An order that alternates from cell to cell is no altermagnet. For each of the 7 distinct ways to double the cell, the one that is most like this order was also run, with no atom moved from this order's own relaxed structure. The lowest of those, which alternates across the (010) planes, lies 4.3 meV per Ni higher. The energy that is given for the best other order counts the lowest of the doubled cells too.", "The splittings leave out spin–orbit coupling, and are between each band and the same band of the other spin at its k-point. A mean splitting is over a mesh of 1,009 k-points that is skewed to keep off the planes where symmetry allows no splitting. The largest splitting found in the top 1 eV of the filled states is 0.28 eV, between −0.90 and −0.61 eV from the valence top, at a point near k = (0.22, 0.49, 0.13). Bands are paired in order of energy, which understates a splitting where they cross. Here k is in the reciprocal axes of the conventional cell.", "The remaining notes are on the crystal's structure and ground state.", "The crystal lies 10 meV per atom above another structure of this formula, a measured one (COD 2100985) in space group P4_2/mnm."]}, "run_times": {"this_property": ["r²SCAN+U single point with band energies, 2 runs (12 atoms, 300 k-points, bands at 252 k-points, spin-polarised): 18 s each on 16 vCPUs (AMD EPYC).", "r²SCAN+U single point, 8 runs (spin-polarised): from 10 s (12 atoms, 192 k-points) to 20 s (24 atoms, 96 k-points) on 16 vCPUs (AMD EPYC), summing to 2.2 min.", "Together these used 44 vCPU-minutes."]}}